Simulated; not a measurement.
{"formula": "Ni21SnB20", "space_group": "Pm-3m", "property": "plasma frequency and Fermi velocity", "method": {"name": "r²SCAN", "program": "The DFT code and BoltzTraP2 26.3.1", "known_error": "In our tests on 28 metals, its plasma frequencies missed the measured ones by 13% in the median and were mostly too high, most of all in the magnets Fe and FeSn, at 1.7 and 2.6 times the measured."}, "notes": ["BoltzTraP2 interpolated the bands from 168 irreducible k-points. The sums over the Fermi surface are at 300 K, without spin–orbit coupling. The plasma frequency is Drude's, unscreened. All electrons are taken to have one mean free path λ, which isn't calculated. Correlations that make electrons heavier are left out.", "The remaining notes are on the crystal's structure and ground state.", "r²SCAN puts grey tin, the reference for Sn, about 0.1 eV per atom too far below white tin, the metal (against the real difference in Mehl et al., arXiv:2010.07168). So a metal's formation energy can be about 0.1 eV too high for each Sn atom, as our fit to measured intermetallics also finds, with a wide scatter. That changes its energy above the hull only where elemental Sn is a competing phase."], "structure": {"cell": {"a": 7.129}, "sites": [["Ni", "3c", 0, 0.5, 0.5], ["Ni", "6e", 0.265, 0, 0], ["Ni", "12j", 0.5, 0.2069, 0.2069], ["Sn", "1b", 0.5, 0.5, 0.5], ["B", "8g", 0.2074, 0.2074, 0.2074], ["B", "12i", 0, 0.3014, 0.3014]], "relaxed_in": "r²SCAN", "starting_structure": "a measured one from the Crystallography Open Database"}, "values": {"plasma_frequency_eV": 2.26, "rms_fermi_velocity_1e5_m_per_s": 1.86, "resistivity_times_mean_free_path_1e-16_ohm_m2": 19.2}, "ground_state": {"method": "r²SCAN", "program": "dft", "energy_above_hull_meV_per_atom": 14, "magnetic_order": "none"}, "notes_on_the_results": {"notes": ["On their own k-mesh, these sums have 0.49 states per eV and atom at the Fermi level."]}, "run_times": {"this_property": ["r²SCAN single point with band energies, 7 runs (42 atoms, 128 k-points): from 15 s (bands at 19 k-points) to 2.2 min (bands at 320 k-points) on 16 vCPUs (AMD EPYC), summing to 7.2 min.", "BoltzTraP2, band interpolation and Boltzmann transport, 4 runs (42 atoms): from 3 s (11 bands, 19 irreducible k-points) to 5 s (12 bands, 35 irreducible k-points) on 4 vCPUs (Intel Xeon), summing to 16 s.", "Together these used 1.9 vCPU-hours."]}}